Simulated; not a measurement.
{"formula": "C20H17N3", "space_group": "P2_1", "property": "effective masses", "method": {"name": "r²SCAN+rVV10 without spin–orbit coupling or phonons, as the bare bands' conductivity masses, averaged over each edge's carriers at 300 K", "program": "The DFT code and BoltzTraP2 26.3.1"}, "notes": ["A carrier's mass is the harmonic mean over directions.", "The distance to the next band is the least at one k-point, among the states within 0.1 eV of the edge.", "A density-of-states mass gives the effective density of states at 300 K, and can lie under the conductivity mass where a band isn't parabolic.", "Values are capped at 50 mₑ. A heavier mass is only rough, and the interpolation's noise can make it far too light.", "Coordinates of k are in the reciprocal axes of the conventional cell."], "caution": "The crystal's structure or ground state is in some doubt; see the notes after the results.", "values": {"electron_mass_mₑ": 6.4, "electron_masses_by_direction_mₑ": {"along a": 3.5, "along b": 8.7, "normal to the ab plane": 15}, "electron_density_of_states_mass_mₑ": 7.1, "effective_density_of_conduction_states_at_300_K_per_cm3": 4.8e+20, "conduction_bottom_at": "near k = (0, 0.25, 0.5)", "distance_to_the_next_conduction_band_eV": 0.0, "hole_mass_mₑ": 6.5, "hole_masses_by_direction_mₑ": {"along b": 3.0, "along c": 8.4, "normal to the bc plane": "over 50"}, "hole_density_of_states_mass_mₑ": 5.6, "effective_density_of_valence_states_at_300_K_per_cm3": 3.3e+20, "valence_top_at": "zone-boundary point k = (0.5, 0, −0.5)", "distance_to_the_next_valence_band_eV": 0.24}, "structure": {"cell": {"a": 10.008, "b": 6.862, "c": 10.301, "beta": 91.29}, "sites": [["C", "2a", 0.0117, 0, 0.2679], ["C", "2a", 0.0112, 0.0401, 0.5063], ["C", "2a", 0.0186, 0.9892, 0.7472], ["C", "2a", 0.0808, 0.0497, 0.3855], ["C", "2a", 0.0827, 0.993, 0.1517], ["C", "2a", 0.0795, 0.0167, 0.6262], ["C", "2a", 0.1329, 0.5457, 0.5038], ["C", "2a", 0.192, 0.4052, 0.8548], ["C", "2a", 0.1973, 0.4949, 0.6239], ["C", "2a", 0.2159, 0.0423, 0.1501], ["C", "2a", 0.214, 0.5982, 0.399], ["C", "2a", 0.2157, 0.1076, 0.3781], ["C", "2a", 0.2192, 0.9958, 0.6451], ["C", "2a", 0.2412, 0.5859, 0.9278], ["C", "2a", 0.2828, 0.105, 0.2631], ["C", "2a", 0.3253, 0.5371, 0.0487], ["C", "2a", 0.3378, 0.4796, 0.6291], ["C", "2a", 0.351, 0.5869, 0.4072], ["C", "2a", 0.4126, 0.5215, 0.5222], ["C", "2a", 0.4501, 0.4195, 0.0193], ["H", "2a", 0.033, 0.9575, 0.0608], ["H", "2a", 0.1238, 0.3204, 0.9134], ["H", "2a", 0.1544, 0.6726, 0.9545], ["H", "2a", 0.1678, 0.6518, 0.3102], ["H", "2a", 0.2666, 0.0378, 0.0582], ["H", "2a", 0.2666, 0.1622, 0.4641], ["H", "2a", 0.264, 0.458, 0.1177], ["H", "2a", 0.2731, 0.3068, 0.8309], ["H", "2a", 0.2997, 0.6756, 0.8617], ["H", "2a", 0.3538, 0.6742, 0.0961], ["H", "2a", 0.3853, 0.1563, 0.2605], ["H", "2a", 0.389, 0.437, 0.718], ["H", "2a", 0.4113, 0.6263, 0.3253], ["H", "2a", 0.4253, 0.2713, 0.9888], ["H", "2a", 0.4828, 0.9092, 0.8957], ["H", "2a", 0.4798, 0.0058, 0.4723], ["H", "2a", 0.5056, 0.4862, 0.9405], ["N", "2a", 0.0183, 0.4636, 0.1481], ["N", "2a", 0.123, 0.4583, 0.7323], ["N", "2a", 0.331, 0.9769, 0.6757]], "relaxed_in": "r²SCAN+rVV10", "starting_structure": "a measured one from the Crystallography Open Database"}, "ground_state": {"method": "r²SCAN+rVV10", "program": "dft", "energy_above_hull_meV_per_atom": 197, "magnetic_order": "none"}, "notes_on_the_results": {"notes": ["Holes, whose edge lies at the zone-boundary point k = (0.5, 0, −0.5): 3.00 mₑ along b, 8.42 along c and 120 normal to the bc plane, with a harmonic mean of 6.52. Their density-of-states mass, with all bands and valleys, is 5.60 mₑ. At the edge's own wavevector, the next band lies 0.43 eV lower. Among the states within 0.1 eV of the edge, that vertical distance falls to about 0.24 eV.", "The remaining notes are on the crystal's structure and ground state.", "In our tests on crystals of molecules, so narrow a gap in r²SCAN+rVV10 was typically 25 to 40% narrower than HSE06's, which may itself be too narrow."], "on_the_method": {"known_error": "We have no test on crystals of molecules or on bands as narrow as its electrons' and holes', whose masses depend strongly on the functional, and whose real carriers often hop as small polarons."}}, "run_times": {"this_property": ["r²SCAN+rVV10 single point with band energies, 7 runs (80 atoms, 18 k-points): from 22 s (bands at 1 k-point) to 4.6 min (bands at 320 k-points) on 16 vCPUs (Intel Xeon), summing to 15 min.", "BoltzTraP2, band interpolation and Boltzmann transport (80 atoms, 4 bands, 358 irreducible k-points): 7 s on 4 vCPUs (AMD EPYC).", "Together these used 3.9 vCPU-hours."]}}